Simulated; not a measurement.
{"formula": "CaSbO3", "space_group": "R3", "property": "orbital make-up of the electronic states", "method": {"name": "r²SCAN, with Löwdin's projections of the states", "program": "our DFT code", "known_error": "In our tests on 61 crystals, our DFT code and VASP agreed within 0.05 eV on a centre and 1 point on a share nine times in ten, but another choice of orbitals often changes a share by 10 to 60% of itself, and typically moves a centre by 0.1 eV, or by 0.3 for an early metal's d and 0.7 for a metal's p."}, "notes": ["Our DFT code projects the states on free atoms' orbitals, made orthogonal by Löwdin's method, and our own script averages over energy, so counts and shares are approximate.", "A shell's centre is the mean energy of the middle 80% of its filled states, over all its element's atoms, and its marks are the means around their 10% and 90% points. Its count includes its share of the bonds, so a formally empty shell has one too.", "What a shell has below the lowest energy that is counted, as in the 2s bands of N, O and F, is left out, so its count can be short.", "Energies are from the valence-band top, and states are counted down to −12 eV, or −17 for Sb 5s. A shell may have gaps between its marks, so its centre is a mean and needn't be a level. Weight in a distant band can pull a mark far out, and the centre too.", "The shares of the highest filled and the lowest empty state are means over any states that are degenerate with them. Those within 0.3 eV can differ, since a flatter band nearby can outweigh that state.", "The rest of the states lies in shells that aren't named, such as most elements' outer s, or in no orbital, as between the atoms. Most metals' empty p shells aren't projected on, so their neighbours' counts and shares take in part of that weight.", "The empty d shell of Ca is projected on for the shares, and not for the counts.", "The d shell of Ca is wide enough to take in part of the neighbours' states, so its weight in the filled states can be too high.", "These states are calculated without spin–orbit coupling, which would split Sb 5p.", "The remaining notes are on the crystal's structure and ground state.", "The gap in r²SCAN is typically 20 to 30% too narrow, by our tests."], "values": {"filled_shells": {"Sb 5s": {"electrons_per_atom": 1.2, "centre_eV": -7.36, "lower_mark_eV": -9.5, "upper_mark_eV": -0.1}, "Sb 5p": {"electrons_per_atom": 1.2, "centre_eV": -4.96, "lower_mark_eV": -5.9, "upper_mark_eV": -3.1}, "O 2p": {"electrons_per_atom": 5.1, "centre_eV": -3.3, "lower_mark_eV": -6.1, "upper_mark_eV": -1.7}}, "shares_within_0.3_eV_of_the_valence_band_top_percent": {"O 2p": 66, "Sb 5s": 25, "Sb 5p": 3, "Ca 3d": 2, "the rest": 4}, "shares_within_0.3_eV_of_the_conduction_band_bottom_percent": {"Sb 5p": 48, "O 2p": 20, "Sb 5s": 8, "Ca 3d": 5, "the rest": 18}, "shares_of_the_highest_filled_state_percent": {"O 2p": 66, "Sb 5s": 26, "Ca 3d": 3, "Sb 5p": 2, "the rest": 3}, "shares_of_the_lowest_empty_state_percent": {"Sb 5p": 53, "O 2p": 19, "Sb 5s": 5, "Ca 3d": 4, "the rest": 19}}, "structure": {"cell": {"a": 5.702, "c": 14.846}, "sites": [["Ca", "3a", 0, 0, 0], ["Ca", "3a", 0, 0, 0.2727], ["Sb", "3a", 0, 0, 0.4851], ["Sb", "3a", 0, 0, 0.784], ["O", "9b", 0.0703, 0.7327, 0.5519], ["O", "9b", 0.0801, 0.3774, 0.069]], "relaxed_in": "r²SCAN", "starting_structure": "a calculated one from the Open Quantum Materials Database"}, "ground_state": {"method": "r²SCAN", "program": "our DFT code", "energy_above_hull_meV_per_atom": 136, "magnetic_order": "none"}, "run_times": {"this_property": ["Our DFT code, r²SCAN single point with density of states, 2 runs (10 atoms, 6×6×6 k-mesh, 12×12×12 k-mesh for the density of states): 24 to 25 s each on 16 vCPUs (AMD EPYC).", "Of these, the runs added for the analysis of the shells (methods run: r²SCAN) used 6.4 vCPU-minutes.", "Of these, the runs added for the analysis of the band edges (methods run: r²SCAN) used 6.7 vCPU-minutes.", "A calculation may also rest on runs that weren't added for it."]}}